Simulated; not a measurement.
{"formula": "Ti2Co2Ga", "space_group": "Immm", "property": "magnetic ground state among collinear orders", "method": {"name": "r²SCAN", "program": "dft", "known_error": "On metals of V to Ni other than oxides and halides in our tests, it told rightly whether a magnet has a net moment or is an antiferromagnet in 82 of 96, made strong magnets' net moments 14% too large on average, and gave moments to 13 of 22 that have no magnetic order. Its competing phases and elements may have used any of our builds. Put on one zero, their energies agreed within 0.13 meV per atom in nine of ten, but about one magnetic run in fifty ended in another state."}, "notes": ["r²SCAN puts the magnetic metals Cr, Fe and Co too low in energy beside many of their compounds, so one that has been made can seem unstable, most of all where that element is among its competing phases."], "structure": {"cell": {"a": 4.028, "b": 4.977, "c": 6.732}, "sites": [["Ti", "4i", 0, 0, 0.2964], ["Co", "4g", 0, 0.2692, 0], ["Ga", "2b", 0, 0.5, 0.5]], "relaxed_in": "r²SCAN", "starting_structure": "a calculated one from the Alexandria database"}, "values": {"magnetic_order": "none", "kind_of_order_is_decided_in_this_method": true, "net_moment_μB_per_formula_unit": 0.0}, "ground_state": {"method": "r²SCAN", "program": "dft", "energy_above_hull_meV_per_atom": 147}, "notes_on_the_results": {"notes": ["No lower state came from starting with parallel or opposed spins."]}}